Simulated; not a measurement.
{"formula": "Rh3Zn", "space_group": "Cmmm", "property": "optical response and colour of a metal", "method": {"name": "r²SCAN", "program": "dft", "known_error": "In our tests on 21 metals, its reflectance near 633 nm missed the measured one by 4 percentage points in the median, but by 19 to 28 in copper, TiN and AuAl₂, and in an earlier test by 38 in VN."}, "notes": ["The spectrum is that of independent particles, without local fields or spin–orbit coupling. The free electrons' damping isn't calculated, but taken as 0.1 eV. The transitions between bands are smeared by 0.1 eV, and their lifetimes, which would smooth peaks and dips, are left out.", "A reflectance is a flat surface's at normal incidence, and the colour is that of its mirror reflection in daylight. They and ε are means over polarisations. The film is free-standing and has that mean ε, and the sunlight is AM1.5G. The sphere is far smaller than the wavelength, and a value for a range is a mean over photon energy.", "The lowest plasmon is taken as the first energy at which ε₁ rises through zero with an ε₂ under 2, or under 5 if that zero is sharp. The strongest peak of energy loss can lie far higher. Over 8 eV ε₁ often grazes zero, so the plasmon can be many eV wide, and another zero could have counted. Its energy hasn't been tested against measurement."], "structure": {"cell": {"a": 5.331, "b": 7.583, "c": 2.697}, "sites": [["Rh", "2a", 0, 0, 0], ["Rh", "4f", 0.25, 0.25, 0.5], ["Zn", "2b", 0.5, 0, 0]], "relaxed_in": "r²SCAN", "starting_structure": "a calculated one from the Alexandria database"}, "values": {"unscreened_plasma_energy_of_free_electrons_eV": 7.02, "least_unscreened_plasma_energy_over_polarisations_eV": 6.31, "polarisation_of_plasmon_and_onset": "along c", "lowest_plasmon_eV": 22.14, "interband_onset_eV": null, "reflectance_percent": {"450 nm": 67, "550 nm": 75, "633 nm": 78, "650 nm": 79}, "permittivity_at_633_nm": {"ε1": -24, "ε2": 21}, "interband_ε2": {"0.5 eV": 178, "0.75 eV": 84, "1 eV": 57, "1.25 eV": 46, "1.5 eV": 33, "2 eV": 20, "3 eV": 12, "5 eV": 6.0}, "plasmonic_quality_−ε1/ε2_at_633_nm": 1.1, "colour_CIELAB": {"L*": 89, "a*": 0, "b*": 6, "C*": 6}, "sunlight_absorbed_by_an_opaque_piece_percent": 22, "daylight_through_a_10_nm_film_percent": 19, "width_of_hyperbolic_range_eV": 0.0, "absorption_of_a_small_sphere_in_water_um2_per_um3": {"400 to 700 nm": 12, "700 to 1350 nm": 2.0}, "mean_interband_ε2_from_800_to_2500_nm": 70}, "ground_state": {"method": "r²SCAN", "program": "dft", "energy_above_hull_meV_per_atom": 57, "magnetic_order": "none"}, "notes_on_the_results": {"notes": ["The free electrons' plasma energy is 7.02 eV (6.5 along a, 6.3 along b and 8.2 along c). The plasmon is given for light polarised along c, where the crystal conducts best. That polarisation's ε₁ first rises through zero at 6.04 eV, but with an ε₂ of 4.6 that is too damped to count as a plasmon. With such a loss a zero counts only if its width is under a fifth of its energy, and this one's width is 3.02 eV. The lowest zero that is sharp, or has little loss, is the plasmon at 22.14 eV.", "For light polarised along c, the ε₂ of the transitions between bands is already over 1 at 0.3 eV, the lowest energy that is looked at, so no onset is given. A clear window, in which it stays under 1 just above the plasmon, is looked for only where the plasmon lies under 5 eV.", "At 633 nm, depending on the polarisation, it reflects 77% along a, 75% along b and 83% along c, a contrast of 8 points.", "The absorption of a small sphere of it in water has no strong, clear peak between 0.5 and 5 eV, but rises to 94 μm² per μm³ by 5 eV. The sphere's plasmon needs ε₁ near −3.5 and a small ε₂.", "From 6.05 eV to 6.26 eV, ε₁ is negative for one polarisation and positive for another. But to count as hyperbolic it has to be larger in size than ε₂ in both, and no such range is 0.05 eV wide. Within that stretch it comes nearest at 6.16 eV, where ε is −2.6 + 4.2i along a, −2.4 + 4.2i along b and 0.16 + 5.2i along c.", "The remaining notes are on the crystal's structure and ground state.", "Another structure of this formula, one from the Materials Project in space group I4/mmm, lies 41 meV per atom below the crystal."]}, "run_times": {"this_property": ["r²SCAN single point with independent-particle optics (4 atoms, 1,024 k-points, 66 bands, k·p interpolation between the k-points): 2.1 min on 4 vCPUs (Intel Xeon)."]}}